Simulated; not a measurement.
{"material": "amorphous Hf₅₈Si₄₂ oxide", "family": "amorphous high-κ oxides", "design": {"base": "Hf", "second": "Si", "second_percent": 42, "third": null, "third_percent": 0, "fourth": null, "fourth_percent": 0, "nitrogen": 0}, "nominal_atomic_percent": {"Hf": 19.33, "O": 66.67, "Si": 14.0}, "method": "One cell of this glass, which learned potentials quenched from the melt and DFT then relaxed. One cell's values scatter about the glass's. Springs kept the hot anions from pairing. So fast a quench leaves more disorder than a real glass has, and the composition may really crystallise or unmix. VASP then calculated the cells in r²SCAN+rVV10 at one k-point, without spin. A cell counts as relaxed if no force is over 0.15 eV/Å. A learned potential proposes how the ions follow a strain or a field, and directions in which it slides are pinned. That can leave one cell's modulus a fifth too high. The moduli are Voigt's averages, an upper bound. Neighbours are counted within 1.32 times the cation's usual distance to its three nearest anions, and their means are over the cations. The mean bond length averages each kind of bond's median. The formation energy is from the elements' crystals and molecules, whose runs had their own cutoff and k-meshes, with no correction. The electrons' responses are plain r²SCAN's. The spectrum is of independent electrons on a finer mesh, with the empty bands raised by HSE06's shift. Tauc's line is fitted where α is 30,000 to 200,000 per cm, and no gap is given where it ends well below the cells' lowest transitions. The index is at 633 nm, from ε∞ in a finite field, with that spectrum's dispersion.", "check_against_measurements": {"summary": "Against measurements on dense films and bulk glasses of oxides and oxynitrides, this method's mean error, and its root-mean-square error in a change, were: density 1% low and 5% (45 cases); Young's modulus 18% low and 21% (29 cases); index 1% high and 3% (34 cases); dielectric constant κ 3% low and 37% (76 cases); Tauc gap 13% low and 23% (31 cases, and 1 with no value). Over amorphous materials of all sorts, they were 1% high and 2% for 50 bond lengths, and 1% high and 13% for 53 coordination numbers. No formation energy or thermal conductivity was compared.", "properties": {"density": {"bar": "met", "least_change_taken_as_resolved": "12%"}, "Young's modulus": {"bar": "missed, with an error in a change of 21% (23% among films), against a bar of 11% and 64% for predicting no change", "least_change_taken_as_resolved": "26%"}, "refractive index": {"bar": "missed, with an error in a change of 4.1% among films, against a bar of 3.5% and 19% for predicting no change", "least_change_taken_as_resolved": "7%"}, "dielectric constant κ": {"bar": "missed, with an error in a change of 37% (45% among films), against a bar of 15% and 90% for predicting no change", "least_change_taken_as_resolved": "57%"}, "Tauc gap": {"bar": "missed, with an error in a change of 23%, against a bar of 9% and 39% for predicting no change", "least_change_taken_as_resolved": "26%"}, "mean bond length": {"bar": "missed, with an error in a change of 2.7% among films, against a bar of 2% and 22% for predicting no change", "least_change_taken_as_resolved": "4%"}, "mean coordination number": {"bar": "missed, with an error in a change of 13% (15% among films), against a bar of 10% and 69% for predicting no change", "least_change_taken_as_resolved": "17%"}}}, "atoms_in_the_cell": {"Hf": 19, "O": 66, "Si": 14}, "density_g_per_cm3": 6.317, "youngs_modulus_gpa": 118.299, "mean_coordination": 5.152, "mean_bond_length_angstrom": 1.94, "formation_energy_ev_per_atom": -3.365, "static_dielectric_constant": 12.242, "refractive_index": 1.85, "tauc_gap_ev": 5.863, "bulk_modulus_gpa": 90.042, "shear_modulus_gpa": 46.173, "electronic_dielectric_constant": 3.343, "hse06_gap_between_levels_at_gamma_ev": 5.613, "failures": [], "structure_from_the_learned_potential": {"cubic_cell_side_angstrom": 10.874, "positions_angstrom": {"Hf": [[6.926, 9.38, 3.489], [9.582, 10.71, 5.021], [5.89, 0.91, 5.409], [1.429, 8.016, 5.492], [2.882, 4.619, 9.438], [5.469, 5.121, 1.286], [8.079, 10.234, 10.246], [2.853, 5.479, 3.804], [10.56, 5.074, 6.183], [8.151, 2.353, 0.447], [9.113, 2.3, 7.036], [8.087, 3.538, 4.132], [5.158, 0.063, 1.442], [2.079, 2.185, 6.317], [0.764, 7.109, 8.991], [4.706, 3.94, 6.121], [2.014, 9.836, 0.416], [3.123, 1.327, 9.356], [0.533, 10.297, 8.376]], "O": [[1.088, 4.863, 10.328], [0.214, 9.417, 4.85], [6.809, 5.066, 3.248], [5.983, 0.305, 3.47], [6.538, 10.181, 8.653], [10.113, 0.411, 6.928], [10.812, 9.375, 1.397], [6.641, 0.871, 0.444], [7.221, 5.861, 8.477], [0.546, 8.417, 7.368], [0.228, 3.031, 6.66], [2.889, 3.062, 8.154], [9.839, 4.825, 3.986], [6.866, 5.744, 5.908], [8.806, 3.981, 6.026], [7.189, 8.123, 7.044], [4.805, 9.145, 2.624], [9.779, 9.987, 9.385], [6.314, 6.779, 0.808], [8.336, 3.48, 8.456], [4.341, 1.743, 1.883], [10.722, 0.697, 3.025], [3.093, 7.586, 6.534], [7.805, 8.259, 10.03], [9.188, 0.461, 0.811], [6.26, 3.035, 5.042], [5.125, 1.552, 8.877], [1.07, 6.12, 5.056], [7.209, 4.175, 10.739], [2.149, 0.614, 7.62], [6.503, 7.578, 4.099], [0.007, 7.296, 10.832], [9.263, 6.5, 6.792], [1.591, 8.948, 9.531], [2.743, 7.674, 3.81], [8.73, 7.596, 1.539], [3.803, 4.123, 2.279], [9.958, 2.973, 10.7], [1.748, 1.158, 4.666], [7.955, 1.231, 9.307], [4.239, 1.908, 6.055], [2.856, 3.962, 5.322], [7.073, 1.407, 7.014], [4.28, 5.365, 7.621], [4.74, 5.503, 4.775], [0.005, 7.045, 2.698], [1.792, 2.325, 2.274], [1.356, 0.528, 10.05], [3.814, 10.703, 10.773], [2.212, 10.644, 2.314], [7.665, 10.15, 5.214], [6.958, 9.371, 1.264], [2.825, 8.19, 1.155], [10.028, 4.977, 1.392], [0.81, 5.538, 7.749], [8.878, 9.928, 3.072], [4.945, 8.042, 8.246], [1.37, 4.86, 2.724], [2.946, 2.834, 10.803], [2.791, 6.696, 9.076], [8.841, 1.747, 4.962], [4.451, 4.948, 10.55], [9.44, 5.387, 9.785], [5.319, 10.075, 6.417], [4.301, 6.452, 2.423], [8.083, 2.71, 2.339]], "Si": [[9.898, 10.594, 2.024], [3.691, 7.975, 2.48], [6.246, 6.05, 4.424], [10.33, 7.751, 1.361], [6.553, 0.988, 8.5], [5.963, 9.073, 7.51], [3.172, 2.793, 1.576], [3.823, 6.957, 7.804], [7.409, 7.881, 0.645], [7.994, 4.745, 9.362], [10.437, 4.509, 10.768], [10.743, 5.402, 2.769], [1.5, 0.964, 3.097], [7.688, 6.577, 7.082]]}}, "structure_relaxed_by_dft": {"cubic_cell_side_angstrom": 10.836, "positions_angstrom": {"Hf": [[6.888, 9.351, 3.46], [9.54, 10.678, 5.001], [5.881, 0.911, 5.369], [1.435, 7.992, 5.45], [2.861, 4.612, 9.377], [5.459, 5.081, 1.282], [8.057, 10.188, 10.197], [2.855, 5.453, 3.802], [10.546, 5.027, 6.184], [8.133, 2.342, 0.448], [9.067, 2.279, 7.038], [8.065, 3.536, 4.134], [5.138, 0.063, 1.411], [2.077, 2.161, 6.291], [0.723, 7.063, 8.955], [4.676, 3.905, 6.13], [2.0, 9.775, 0.394], [3.108, 1.32, 9.322], [0.538, 10.242, 8.32]], "O": [[1.084, 4.881, 10.303], [0.218, 9.401, 4.819], [6.79, 5.047, 3.24], [5.944, 0.313, 3.43], [6.511, 10.158, 8.628], [10.071, 0.401, 6.908], [10.778, 9.348, 1.4], [6.624, 0.878, 0.408], [7.172, 5.857, 8.463], [0.551, 8.367, 7.322], [0.227, 3.001, 6.643], [2.902, 3.049, 8.092], [9.815, 4.796, 3.997], [6.89, 5.741, 5.883], [8.772, 3.965, 6.04], [7.179, 8.113, 7.021], [4.791, 9.114, 2.587], [9.76, 9.919, 9.349], [6.263, 6.765, 0.804], [8.281, 3.472, 8.455], [4.334, 1.756, 1.822], [10.683, 0.707, 3.015], [3.098, 7.564, 6.498], [7.772, 8.216, 9.974], [9.161, 0.462, 0.797], [6.236, 3.028, 5.04], [5.116, 1.587, 8.862], [1.076, 6.086, 5.046], [7.178, 4.179, 10.736], [2.16, 0.59, 7.588], [6.462, 7.559, 4.081], [0.014, 7.268, 10.818], [9.272, 6.472, 6.841], [1.575, 8.886, 9.481], [2.738, 7.656, 3.79], [8.682, 7.577, 1.54], [3.794, 4.112, 2.282], [9.944, 2.967, 10.665], [1.754, 1.124, 4.648], [7.966, 1.221, 9.256], [4.218, 1.881, 6.028], [2.838, 3.932, 5.307], [7.048, 1.407, 6.987], [4.26, 5.352, 7.607], [4.729, 5.472, 4.792], [10.819, 7.035, 2.73], [1.78, 2.327, 2.267], [1.339, 0.51, 10.003], [3.798, 10.656, 10.701], [2.217, 10.61, 2.278], [7.612, 10.134, 5.185], [6.932, 9.354, 1.237], [2.816, 8.133, 1.13], [9.973, 4.977, 1.402], [0.872, 5.462, 7.734], [8.836, 9.897, 3.06], [4.927, 8.03, 8.24], [1.371, 4.853, 2.701], [2.902, 2.834, 10.746], [2.763, 6.688, 9.046], [8.807, 1.744, 4.95], [4.421, 4.923, 10.517], [9.405, 5.389, 9.756], [5.289, 10.049, 6.389], [4.307, 6.42, 2.439], [8.061, 2.689, 2.342]], "Si": [[9.858, 10.565, 2.018], [3.686, 7.935, 2.458], [6.225, 6.031, 4.417], [10.285, 7.727, 1.374], [6.535, 1.003, 8.478], [5.94, 9.053, 7.484], [3.15, 2.8, 1.553], [3.805, 6.947, 7.788], [7.367, 7.85, 0.63], [7.947, 4.748, 9.349], [10.406, 4.51, 10.744], [10.708, 5.389, 2.776], [1.499, 0.957, 3.079], [7.682, 6.568, 7.079]]}}, "run_times": ["melt and quench on the learned potential PET-MAD-S 1.6 (with VASP's single points, to correct its pressure), 6 runs (99 to 102 atoms): 7,219 to 8,177 s each on 4 vCPUs (AMD EPYC).", "r²SCAN+rVV10 relaxation in VASP, 6 runs (99 to 102 atoms): 384 to 1,241 s each on 16 vCPUs (AMD EPYC).", "r²SCAN response to a field in VASP, 4 runs (99 to 102 atoms): 1,380 to 2,204 s each on 16 vCPUs (AMD EPYC).", "r²SCAN+rVV10 force constants in VASP, 4 runs (99 to 102 atoms): 424 to 633 s each on 16 vCPUs (AMD EPYC, Intel Xeon).", "r²SCAN+rVV10 elastic constants in VASP, 5 runs (99 to 102 atoms): 773 to 1,359 s each on 16 vCPUs (AMD EPYC).", "HSE06 levels in VASP, 4 runs (99 to 102 atoms): 130 to 194 s each on 16 vCPUs (AMD EPYC, Intel Xeon).", "r²SCAN optical spectrum in VASP, 4 runs (99 to 102 atoms): 411 to 626 s each on 16 vCPUs (AMD EPYC, Intel Xeon).", "r²SCAN+rVV10 elastic constants in VASP, with no result: 1,247 s on 16 vCPUs (AMD EPYC)."]}